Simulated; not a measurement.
{"guest": "Pt", "face": "ε-TaN(10-11)", "about": "Pt in place of Ta, from the face inwards. That bears on whether it gathers at the face of a growing film of TaN, or is buried in it. The face was cut from the crystal with a = 5.21, c = 2.91 Å, with N outermost.", "method": "Plane-wave PAW DFT in VASP 6.6.1, with its usual datasets at 450 eV. rev-vdW-DF2 made the structures, from the proposals of the learned potential PET-MAD. RPBE, BEEF-vdW and r²SCAN+rVV10 are single points on those, with all lengths scaled to each one's own lattice. The face is an ideal one, in a small cell with no other defect, and energies are electronic unless they say otherwise. The slab is Ta45N45, 11.6 Å thick with its lowest 33 atoms held, in a cell of 0.84 nm² by 25.2 Å. Its k-mesh is 2×2 shifted for structures and 4×4 shifted for energies, which are extrapolated from a Gaussian smearing of 0.2 eV, and have a dipole correction. The slab's runs have no spin, and each state was tested for a magnet from one start in rev-vdW-DF2. Against rev-vdW-DF2's, lengths are +0.8% in RPBE, +0.4% in BEEF-vdW, -0.2% in r²SCAN+rVV10. The guest is counted from solid Pt, and the atom that it replaces from solid Ta, which needn't be in equilibrium with this compound.", "search": "One Ta atom was replaced in each of 4 of its planes, which belong to 2 unlike sublattices. Energies are compared within each. At each site, PET-MAD relaxed 32 starts up to 1.5 Å off the site, and DFT the lowest one or two that stayed within 2.4 Å of it and left the other atoms on theirs. Any structure in which whole planes of the film had slid was set aside, even if lower, since these values are for the unfaulted film. The guest may be lower between the atoms, on top of the face, or where a neighbour has filled the site, none of which is sought here, and nor is any barrier.", "known_errors": ["Our check against measurements, mostly quoted ones, had only lone atoms in pure metals, with no halogen and only two on a lattice site. It added the interstitials' zero-point energies. For the deepest H's energy against the enthalpy of solution in the bulk, in 14 cases (H), rev-vdW-DF2 was off by a mean 0.11 eV (24% of their mean size), and by 21% in the changes between them, which met our mark. The first figure is 42% in RPBE, 52% in BEEF-vdW and 23% in r²SCAN+rVV10. For the face's state against the deepest, beside the enthalpy of segregation, in 15 cases (C, S, Si and H), rev-vdW-DF2 was off by a mean 0.29 eV (23% of their mean size), and by 56% in the changes between them, which missed our mark. The first figure is 25% in RPBE, 25% in BEEF-vdW and 30% in r²SCAN+rVV10. Those on a lattice site were off by 0.70 eV (50%) and 0.75 eV (79%), against measurements that we had marked beforehand as weak.", "In random samples, the differences between a case's states and tops moved by a mean 0.01 eV (1% of their mean size) and at most 0.10 eV, in 174 cases, with two more k-points each way in rev-vdW-DF2. Lone atoms' formation energies then moved by a mean 0.01 eV (1% of their mean size) and at most 0.14 eV, in 171 cases. The Bader charges' grid wasn't tested.", "Our DFT code, a second code with its own datasets, differed on the energies between states and tops by a mean 0.02 eV (1% of their mean size) and at most 0.14 eV, in 122 cases, and in r²SCAN+rVV10 by a mean 0.02 eV (1% of their mean size) and at most 0.15 eV, in 122 cases. It didn't repeat the formation energies.", "On lattice sites, a larger slab moved those differences in rev-vdW-DF2 by a mean 0.11 eV (13% of their mean size) and at most 0.53 eV, in 18 cases, and the formation energies by a mean 0.09 eV (5% of their mean size) and at most 0.59 eV, in 20 cases.", "Between the atoms, a larger slab moved those differences in rev-vdW-DF2 by a mean 0.08 eV (4% of their mean size) and at most 0.37 eV, in 9 cases, and the formation energies by a mean 0.05 eV (4% of their mean size) and at most 0.20 eV, in 9 cases.", "With three times the starts, on the same potential, 1 of 119 states and 1 of 15 tops were new or over 0.05 eV lower."], "sites": [{"site_under_the_outermost_atoms_Å": 0.6, "sublattice": "A", "the_guest_lies": "in the site", "formation_energy_eV": {"rev-vdW-DF2": 1.89, "RPBE": 1.55, "BEEF-vdW": 1.57, "r²SCAN+rVV10": 1.89, "range": "0.34 eV, 20% of their mean size", "signs": "agree"}, "in_rev-vdW-DF2": {"move_off_the_site_Å": 0.64, "height_over_the_clean_face's_outermost_atoms_Å": -0.58, "nearest_neighbours_Å": {"N": [2.05, 2.11, 2.44], "Ta": [2.54, 2.81, 2.99]}, "bader_charge_e": -0.14, "largest_move_of_a_film_atom_Å": 0.19, "it_and_its_neighbours_Å": "Pt 0.00 0.00 -0.58; N -0.41 1.91 0.04; N 0.37 -1.70 -1.78; N -1.44 0.64 -2.45; Ta 2.37 -0.64 -1.21; Ta 1.24 2.51 -0.84; Ta 0.31 1.21 -3.30"}}, {"site_under_the_outermost_atoms_Å": 0.9, "sublattice": "B", "the_guest_lies": "in the site", "formation_energy_eV": {"rev-vdW-DF2": 2.19, "RPBE": 1.89, "BEEF-vdW": 1.9, "r²SCAN+rVV10": 2.26, "range": "0.37 eV, 18% of their mean size", "signs": "agree"}, "energy_over_that_at_3.3_Å_eV": {"rev-vdW-DF2": -1.7, "RPBE": -1.83, "BEEF-vdW": -1.91, "r²SCAN+rVV10": -1.83, "range": "0.21 eV, 12% of their mean size", "signs": "agree"}, "in_rev-vdW-DF2": {"move_off_the_site_Å": 0.38, "height_over_the_clean_face's_outermost_atoms_Å": -1.2, "nearest_neighbours_Å": {"N": [2.2, 2.21], "Ta": [2.55, 2.93]}, "bader_charge_e": -0.58, "largest_move_of_a_film_atom_Å": 1.44, "it_and_its_neighbours_Å": "Pt 0.00 0.00 -1.20; N 1.96 -0.88 -0.73; N 0.12 2.13 -1.78; Ta -0.82 -1.04 -3.37; Ta 1.10 -2.72 -1.18"}}, {"site_under_the_outermost_atoms_Å": 3.3, "sublattice": "B", "the_guest_lies": "in the site", "formation_energy_eV": {"rev-vdW-DF2": 3.89, "RPBE": 3.71, "BEEF-vdW": 3.81, "r²SCAN+rVV10": 4.09, "range": "0.38 eV, 10% of their mean size", "signs": "agree"}, "in_rev-vdW-DF2": {"move_off_the_site_Å": 0.47, "height_over_the_clean_face's_outermost_atoms_Å": -2.96, "nearest_neighbours_Å": {"N": [2.12, 2.13, 2.22], "Ta": [2.59, 3.05]}, "bader_charge_e": -0.23, "largest_move_of_a_film_atom_Å": 0.2, "it_and_its_neighbours_Å": "Pt 0.00 0.00 -2.96; N 1.52 -1.44 -3.29; N -0.23 1.64 -4.31; N -1.94 -0.86 -2.32; Ta 0.65 1.08 -0.70; Ta -1.20 -1.56 -0.62"}}, {"site_under_the_outermost_atoms_Å": 3.7, "sublattice": "A", "outcome": "No minimum was found with the guest on that site. DFT's starts ended 4 with one of the film's atoms moved by over 1.5 Å."}], "doubts": ["Some of these results are doubtful; see the notes after them."], "notes_on_the_results": {"doubts": ["The state at 0.9 Å has one of the film's atoms 1.4 Å off its site, so its energy includes that rearrangement."]}, "run_times": ["rev-vdW-DF2 single points on a crystal at several volumes in VASP, 3 runs (1 to 6 atoms): 353 to 472 s each on 16 vCPUs (AMD EPYC, Intel Xeon).", "RPBE single points on a crystal at several volumes in VASP, 3 runs (1 to 6 atoms): 21 to 100 s each on 16 vCPUs (AMD EPYC).", "BEEF-vdW single points on a crystal at several volumes in VASP, 3 runs (1 to 6 atoms): 386 to 478 s each on 16 vCPUs (AMD EPYC).", "r²SCAN+rVV10 single points on a crystal at several volumes in VASP, 3 runs (1 to 6 atoms): 97 to 345 s each on 16 vCPUs (AMD EPYC, Intel Xeon).", "a search with the learned potential PET-MAD, 5 runs (90 atoms): 58 to 123 s each on 16 vCPUs (AMD EPYC, Intel Xeon).", "rev-vdW-DF2 relaxation of a slab in VASP, with the learned potential PET-MAD choosing the steps, 10 runs (90 atoms): 694 to 4,153 s each on 16 vCPUs (AMD EPYC, Intel Xeon).", "rev-vdW-DF2 single point on a slab in VASP, with Bader's charges by critic2, 4 runs (90 atoms): 1,153 to 1,575 s each on 16 vCPUs (AMD EPYC, Intel Xeon).", "RPBE, BEEF-vdW and r²SCAN+rVV10 single points on a slab in VASP, 4 runs (90 atoms): 4,223 to 5,809 s each on 16 vCPUs (AMD EPYC, Intel Xeon).", "rev-vdW-DF2 test for spin in VASP, 4 runs (90 atoms): 1,275 to 1,854 s each on 16 vCPUs (AMD EPYC, Intel Xeon)."]}